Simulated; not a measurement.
{"formula": "Mg3FeCr8O16", "space_group": "P1", "property": "Bader charges", "method": {"name": "r²SCAN+U (U = 2.5 eV on Fe and 1 eV on Cr), with Bader's analysis of the density", "program": "our DFT code", "known_error": "In our tests on over 100 crystals, our DFT code's and VASP's mean charges of an element differed by 0.01 e in the median, and by about 0.3 e at most, in perchlorates, where our DFT code's match a calculation with all the electrons."}, "notes": ["Sites are numbered by element in the order of the structure's list, and are given only where an element's atoms differ by 0.05 e or more.", "A Bader charge is not an oxidation state: in a salt it's usually smaller, and in an alloy it also counts how the atoms share the space.", "Our own script averages the atoms' charges, and gives any maximum of the density on a bond between two like atoms of a non-metal or metalloid to those atoms.", "The remaining notes are on the crystal's structure and ground state.", "In our tests on oxides, the gap in r²SCAN with a U missed measured ones by 0.5 eV on average, and was about as often too wide as too narrow.", "r²SCAN+U can choose the wrong magnetic order, or give one to a crystal that really has none.", "With a U, an order of the d orbitals can distort a crystal far more than it really does."], "structure": {"cell": {"a": 5.885, "b": 5.918, "c": 10.215, "alpha": 89.81, "beta": 73.47, "gamma": 60.21}, "sites": [["Mg", "1a", 0, 0, 0], ["Mg", "1a", 0.0024, 0.5003, 0.4988], ["Mg", "1a", 0.7539, 0.6265, 0.8742], ["Fe", "1a", 0.7487, 0.1226, 0.3752], ["Cr", "1a", 0.3737, 0.813, 0.4382], ["Cr", "1a", 0.3752, 0.0623, 0.1853], ["Cr", "1a", 0.3764, 0.064, 0.6884], ["Cr", "1a", 0.3774, 0.3136, 0.9369], ["Cr", "1a", 0.3781, 0.5625, 0.1864], ["Cr", "1a", 0.3776, 0.5656, 0.6881], ["Cr", "1a", 0.8772, 0.0652, 0.6871], ["Cr", "1a", 0.8783, 0.5601, 0.1864], ["O", "1a", 0.1336, 0.7074, 0.5699], ["O", "1a", 0.135, 0.2067, 0.0661], ["O", "1a", 0.1381, 0.6585, 0.0662], ["O", "1a", 0.1387, 0.931, 0.7961], ["O", "1a", 0.1401, 0.1597, 0.5666], ["O", "1a", 0.1414, 0.4289, 0.2947], ["O", "1a", 0.161, 0.4213, 0.8055], ["O", "1a", 0.1619, 0.9182, 0.3049], ["O", "1a", 0.5929, 0.206, 0.069], ["O", "1a", 0.5937, 0.7086, 0.5683], ["O", "1a", 0.6096, 0.2005, 0.5815], ["O", "1a", 0.6128, 0.4695, 0.308], ["O", "1a", 0.6154, 0.6951, 0.0777], ["O", "1a", 0.6154, 0.9138, 0.304], ["O", "1a", 0.6166, 0.9683, 0.8082], ["O", "1a", 0.6195, 0.4201, 0.8071]], "relaxed_in": "r²SCAN+U (U = 2.5 eV on Fe and 1 eV on Cr)", "starting_structure": "a calculated one from the Materials Project"}, "values": {"mean_charges_e": {"Mg": 1.75, "Fe": 1.45, "Cr": 1.85, "O": -1.34}, "charges_of_unlike_sites_e": {"O1": -1.36, "O2": -1.36, "O3": -1.36, "O4": -1.36, "O5": -1.36, "O6": -1.36, "O7": -1.36, "O8": -1.29, "O9": -1.36, "O10": -1.36, "O11": -1.29, "O12": -1.29, "O13": -1.36, "O14": -1.29, "O15": -1.36, "O16": -1.36}, "mean_basin_volumes_Å3": {"Mg": 5.2, "Fe": 11.5, "Cr": 7.6, "O": 12.7}}, "ground_state": {"method": "r²SCAN+U", "program": "our DFT code", "energy_above_hull_meV_per_atom": 0, "magnetic_order": "antiferromagnetic"}, "notes_on_the_results": {"notes": ["The remaining notes are on the crystal's structure and ground state.", "The crystal's relaxation began in space group R3m with 28 atoms in the primitive cell, and didn't keep that symmetry."]}, "run_times": {"this_property": ["Our DFT code, r²SCAN+U single point with Bader charges (56 atoms, 80 k-points, spin-polarised): 12 min on 16 vCPUs (AMD EPYC)."]}}